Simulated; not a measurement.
{"formula": "CdBeTe2", "space_group": "Pmc2_1", "property": "phonon spectrum", "method": {"name": "harmonic phonons by finite displacements in r²SCAN+rVV10", "program": "The DFT code for the forces and phonopy 4.13 for the interpolation, with our own scripts for the force constants and sums", "known_error": "In our tests of r²SCAN on insulators without moments, the highest optical frequency at Γ, without any longitudinal shift, was typically 1.3% from the measured one (91 crystals) and the entropy at 298 K 1.2% (62), with nine in ten within about 6 and 4%, but one soft polar mode was 30% too low."}, "notes": ["The force constants are from frozen waves at 8 distinct wavevectors, on a superlattice that is at least 8 Å across.", "The LO–TO splitting is from Born charges and ε∞ found by perturbation theory with r²SCAN.", "The optical frequencies at Γ are without the shift of the longitudinal modes.", "On a superlattice under 10 Å across the displacements may be off by 5% or more, since it has few of the long waves on which they rest.", "The sums over the modes are given whether or not the crystal survives to each temperature, and leave out anharmonicity and thermal expansion.", "An instability between the calculated wavevectors could be missed, as could a weak one to a uniform strain.", "The Debye temperature is that of a Debye spectrum with the same mean frequency, and can lie far from the usual one, which rests on the sound waves.", "The dispersion's lines are in the reciprocal axes of the conventional cell, and run from Γ up to the wave that doubles the primitive cell. A point with * is interpolated, which is least sure for the lowest branches, and can make a real mode imaginary. At ζ = 0 the longitudinal modes have their shift for that direction. On a superlattice under 10 Å across, a low mode with * can be off by half or more, as one was in our test of HfVGe.", "Wavevectors q are in the reciprocal axes of the conventional cell.", "The values leave out spin–orbit coupling.", "The remaining notes are on the crystal's structure and ground state.", "The gap in r²SCAN+rVV10 is typically 20 to 30% too narrow, by our tests.", "With spin–orbit coupling a gap in r²SCAN+rVV10 is usually too narrow, so it needn't be nearer the real one than the gap without."], "structure": {"cell": {"a": 4.213, "b": 7.512, "c": 7.067}, "sites": [["Cd", "2a", 0, 0.1721, 0], ["Be", "2b", 0.5, 0.343, 0.4931], ["Te", "2a", 0, 0.1895, 0.3964], ["Te", "2b", 0.5, 0.3661, 0.8405]], "relaxed_in": "r²SCAN+rVV10", "starting_structure": "a calculated one from the Alexandria database"}, "values": {"has_imaginary_modes": false, "highest_frequency_cm-1": 478, "optical_frequencies_at_gamma_cm-1": [35, 40, 55, 58, 62, 87, 116, 136, 142, 145, 145, 151, 156, 160, 163, 365, 375, 418, 429, 432, 465], "highest_longitudinal_frequency_at_gamma_cm-1": 478, "frequencies_at_zone_boundary_cm-1": {"q = (0, 1/2, 0)": [27, 37, 37, 40, 56, 62, 72, 74, 88, 94, 119, 139, 144, 144, 154, 156, 167, 172, 362, 374, 417, 420, 433, 477], "q = (0, 0, 1/2)": [32, 32, 35, 35, 58, 58, 58, 58, 98, 98, 137, 137, 144, 144, 154, 154, 166, 166, 369, 369, 431, 431, 462, 462], "q = (1/2, 1/2, 0)": [40, 44, 45, 58, 59, 66, 87, 96, 116, 125, 135, 135, 149, 153, 153, 154, 169, 172, 374, 384, 392, 422, 428, 454], "q = (0, 1/2, 1/2)": [40, 40, 52, 52, 60, 60, 68, 68, 107, 107, 113, 113, 143, 143, 155, 155, 171, 171, 366, 366, 422, 422, 459, 459], "q = (1/2, 1/2, 1/2)": [43, 43, 53, 53, 55, 55, 80, 80, 130, 130, 140, 140, 154, 154, 154, 154, 164, 164, 374, 374, 414, 414, 453, 453], "q = (1/2, 0, 1/2)": [46, 46, 60, 60, 66, 66, 88, 88, 126, 126, 129, 129, 152, 152, 153, 153, 171, 171, 374, 374, 404, 404, 447, 447], "q = (1/2, 0, 0)": [52, 58, 63, 64, 66, 70, 90, 96, 114, 117, 125, 131, 151, 151, 151, 154, 174, 175, 373, 383, 394, 400, 425, 450]}, "dispersion_cm-1": {"(ζ, 0, 0)": {"ζ = 0": [0, 0, 0, 35, 40, 55, 59, 62, 87, 116, 136, 142, 145, 151, 151, 156, 160, 163, 375, 397, 418, 429, 432, 465], "ζ = 1/8*": [16, 18, 31, 44, 45, 62, 68, 69, 87, 116, 132, 136, 148, 148, 157, 158, 160, 163, 379, 396, 418, 424, 424, 463], "ζ = 1/4*": [33, 34, 47, 58, 59, 63, 86, 89, 92, 117, 125, 130, 147, 150, 156, 158, 166, 167, 388, 395, 404, 407, 422, 457], "ζ = 3/8*": [47, 49, 55, 64, 68, 68, 89, 97, 108, 119, 125, 126, 149, 151, 153, 155, 172, 173, 382, 389, 395, 397, 424, 452], "ζ = 1/2": [52, 58, 63, 64, 66, 70, 90, 96, 114, 117, 125, 131, 151, 151, 151, 154, 174, 175, 373, 383, 394, 400, 425, 450]}, "(0, ζ, 0)": {"ζ = 0": [0, 0, 0, 35, 40, 55, 58, 63, 87, 119, 136, 142, 145, 145, 151, 160, 162, 165, 365, 375, 418, 429, 435, 478], "ζ = 1/8*": [10, 10, 22, 36, 44, 55, 58, 62, 87, 116, 135, 139, 145, 145, 154, 158, 162, 168, 365, 375, 418, 429, 435, 478], "ζ = 1/4*": [18, 20, 36, 43, 50, 55, 60, 62, 89, 108, 129, 140, 144, 145, 155, 157, 163, 170, 363, 375, 417, 426, 434, 477], "ζ = 3/8*": [24, 29, 37, 46, 56, 61, 62, 69, 91, 98, 122, 140, 144, 144, 154, 157, 165, 172, 362, 374, 417, 422, 433, 477], "ζ = 1/2": [27, 37, 37, 40, 56, 62, 72, 74, 88, 94, 119, 139, 144, 144, 154, 156, 167, 172, 362, 374, 417, 420, 433, 477]}, "(0, 0, ζ)": {"ζ = 0": [0, 0, 0, 35, 41, 55, 58, 62, 90, 116, 136, 142, 145, 145, 152, 156, 163, 168, 365, 375, 423, 432, 449, 465], "ζ = 1/8*": [10, 10, 25, 35, 40, 55, 58, 61, 87, 118, 136, 139, 145, 145, 153, 155, 164, 167, 366, 375, 424, 433, 451, 465], "ζ = 1/4*": [20, 20, 35, 39, 48, 56, 57, 58, 81, 120, 135, 137, 144, 145, 153, 154, 165, 166, 366, 373, 426, 434, 455, 465], "ζ = 3/8*": [27, 29, 35, 38, 55, 57, 58, 60, 82, 113, 135, 138, 144, 144, 153, 155, 166, 166, 367, 371, 429, 433, 459, 464], "ζ = 1/2": [32, 32, 35, 35, 58, 58, 58, 58, 98, 98, 137, 137, 144, 144, 154, 154, 166, 166, 369, 369, 431, 431, 462, 462]}}, "density_of_states": {"bin_width_cm-1": 25, "percent_of_modes": [1, 12, 15, 8, 7, 14, 19, 0, 0, 0, 0, 0, 0, 0, 2, 8, 6, 4, 5, 0]}, "mean_frequency_cm-1": 182, "mean_frequency_by_element_cm-1": {"Cd": 101, "Be": 402, "Te": 112}, "debye_temperature_of_the_mean_frequency_K": 348, "widest_gap_cm-1": 187, "branch_groups": [{"branches": 18, "range_cm-1": [0, 175], "kinetic_energy_percent": {"Te": 66, "Cd": 33}}, {"branches": 6, "range_cm-1": [362, 478], "kinetic_energy_percent": {"Be": 96}}], "zero_point_energy_meV_per_atom": 33.8, "vibrational_free_energy_meV_per_atom": {"50 K": 33, "100 K": 27, "200 K": 4, "298 K": -30, "600 K": -174, "1000 K": -424}, "vibrational_entropy_J_per_K_mol_atoms": {"50 K": 6.5, "100 K": 15.5, "200 K": 28.3, "298 K": 37.0, "600 K": 53.6, "1000 K": 66.1}, "isochoric_heat_capacity_J_per_K_mol_atoms": {"50 K": 9.7, "100 K": 15.8, "200 K": 20.8, "298 K": 22.8, "600 K": 24.3, "1000 K": 24.7}, "isochoric_specific_heat_at_298_K_J_per_g_K": 0.242, "mean_on_site_force_constant_N_per_m": {"Cd": 86, "Be": 88, "Te": 120}, "rms_displacement_along_one_axis_at_298_K_Å": {"Cd": 0.13, "Be": 0.12, "Te": 0.107}, "rms_displacement_along_one_axis_at_0_K_Å": {"Cd": 0.046, "Be": 0.074, "Te": 0.04}, "rms_displacement_by_axis_at_298_K_Å": {"Cd": {"a": 0.136, "b": 0.128, "c": 0.125}, "Be": {"a": 0.124, "b": 0.121, "c": 0.115}, "Te": {"a": 0.111, "b": 0.108, "c": 0.102}}}, "ground_state": {"method": "r²SCAN+rVV10", "program": "dft", "energy_above_hull_meV_per_atom": 40, "magnetic_order": "none"}, "notes_on_the_results": {"notes": ["The zone's boundary is listed only where a wave doubles the cell. The softest mode there has 65% of its kinetic energy on Te and 33% on Cd, and moves the atoms mostly along a.", "The remaining notes are on the crystal's structure and ground state.", "Another structure of this formula, one built by analogy in space group I-42d, lies 22 meV per atom below the crystal."]}, "run_times": {"this_property": ["r²SCAN+rVV10 single point (8 atoms, 128 k-points): 21 s on 4 vCPUs (AMD EPYC).", "r²SCAN+rVV10 single point, 64 runs: from 10 s (8 atoms, 128 k-points) to 30 s (16 atoms, 4×4×4 k-mesh) on 16 vCPUs (AMD EPYC), summing to 18 min.", "r²SCAN DFPT permittivity and Born charges with their ground state (8 atoms, 72 k-points, further k-points of its own for the field's response): 33 s on 16 vCPUs (AMD EPYC).", "phonopy, phonon spectrum and thermal properties from given force constants (8 atoms): 2 s on 4 vCPUs (AMD EPYC).", "phonopy, phonon density of states from given force constants (8 atoms): 2 s on 4 vCPUs (AMD EPYC).", "phonopy, phonon dispersion from given force constants (8 atoms): 2 s on 4 vCPUs (AMD EPYC).", "Together these used 5.0 vCPU-hours."]}}